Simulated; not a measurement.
{"formula": "MgCd3Te4", "space_group": "P-43m", "property": "quasiparticle band gap", "method": {"name": "G₀W₀ from r²SCAN, without phonons or spin–orbit coupling, but for the values that name the coupling", "program": "dft", "known_error": "In our tests on 16 semiconductors with heavy atoms, none an oxide, G₀W₀ from r²SCAN missed the measured band gap by 0.2 eV on average without spin–orbit coupling, and by 0.13 with it."}, "notes": ["For the gap with spin–orbit coupling, each band edge is moved as the coupling moves it in r²SCAN.", "The DFT code gives the quasiparticle levels, and our own scripts extrapolate them in plane waves and k-points and interpolate them onto a denser mesh of k-points."], "values": {"band_gap_eV": 2.32, "gap_type": "direct", "valence_top_at": "Γ", "conduction_bottom_at": "Γ", "least_direct_gap_eV": 2.32, "numerical_error_eV": 0.06, "quasiparticle_weight_at_valence_top": 0.78, "quasiparticle_weight_at_conduction_bottom": 0.8, "gap_between_the_same_states_in_r²SCAN_eV": 1.67, "gap_between_the_same_states_with_bare_exchange_eV": 7.0, "band_gap_with_spin_orbit_eV": 2.07, "least_direct_gap_with_spin_orbit_eV": 2.07}, "structure": {"cell": {"a": 6.496}, "sites": [["Mg", "1a", 0, 0, 0], ["Cd", "3c", 0, 0.5, 0.5], ["Te", "4e", 0.2472, 0.2472, 0.2472]], "relaxed_in": "r²SCAN+rVV10", "starting_structure": "an ordered model of a disordered alloy, made by putting other elements into a structure from the Materials Project or the Crystallography Open Database and relaxing it with the learned potential PET-OMat"}, "ground_state": {"method": "r²SCAN+rVV10", "program": "dft", "energy_above_hull_meV_per_atom": 2, "band_gap_eV": 1.63, "band_gap_with_spin_orbit_eV": 1.37, "magnetic_order": "none"}, "notes_on_the_results": {"notes": ["G₀W₀ starts from r²SCAN without rVV10, whose gap on this structure is 1.67 eV.", "On 54 k-points, with the screening and the empty bands cut off at 100 eV, G₀W₀'s gap is an unconverged 2.24 eV. Extrapolating the mesh, from 27 and 54 points, changes that by +0.03 eV. Extrapolating the basis, by runs with harder PAW files and cutoffs of up to 260 eV on a coarser mesh, and by a remainder that is fitted to higher cutoffs in small cells, changes it by +0.06 eV. The numerical error is about ±0.06 eV, mostly from the basis."]}, "run_times": {"this_property": ["G₀W₀@r²SCAN quasiparticle energies with their ground state, 4 runs (8 atoms): from 11 s (4 k-points, 689 bands, 100 eV screening cutoff) to 47 s (3×3×3 k-mesh, 689 bands, 100 eV screening cutoff) on 4 vCPUs, summing to 1.9 min.", "G₀W₀@r²SCAN quasiparticle energies with their ground state, 2 runs (8 atoms): 28 s (54 k-points, 689 bands, 100 eV screening cutoff) and 36 s (4 k-points, 2,677 bands, 260 eV screening cutoff) on 16 vCPUs (AMD EPYC).", "r²SCAN+rVV10 single point with band energies (8 atoms, 32 k-points, bands at 6 k-points): 7 s on 4 vCPUs (AMD EPYC).", "r²SCAN single point, 2 runs (8 atoms): 6 s (32 k-points) and 10 s (128 k-points) on 4 vCPUs (AMD EPYC).", "r²SCAN single point with band energies, 2 runs (8 atoms, 32 k-points): 8 s (bands at 8 k-points) and 9 s (bands at 19 k-points) on 4 vCPUs (AMD EPYC).", "r²SCAN+SOC single point with band energies (8 atoms, 32 k-points, with a search for the band edges over many further k-points): 9 s on 16 vCPUs (AMD EPYC).", "Together these used 30 vCPU-minutes."]}}